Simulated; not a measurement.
{"formula": "Mn2RhO6", "space_group": "P-31m", "property": "magnetocrystalline anisotropy and orbital moments", "method": {"name": "r²SCAN with spin–orbit coupling, by second variation with a local stand-in for r²SCAN's exchange–correlation kernel in the spins' response", "program": "dft", "known_error": "Our tests hardly cover such a crystal, and so don't give its error."}, "notes": ["Orbital moments are means over a site's atoms, within atomic spheres, in second variation, and positive where parallel to the atom's spin.", "The anisotropy field is 2K/M, the magnetic hardness is √(K/μ₀M²), and the bound on the energy product is for a coercivity as large as that field.", "With 4d and 5d ions we have set three insulators against measurements, whose sizes are uncertain by a factor of two or three. For SrRu₂O₆ and NaOsO₃ r²SCAN gave the measured easy axis, but a smaller size, by up to about five times, or fifteen with canting left out. For (NH₄)₂ReF₆, with rubidium standing in for its ammonium, it gave about twice the size that a powder's susceptibility suggests, and the other sign.", "The finest k-mesh has 1,200 points, with 64 empty bands and a smearing of 0.05 eV.", "The anisotropy is for 0 K, and includes the dipolar energy. We haven't tested the orbital moments against measurements.", "The remaining notes are on the crystal's structure and ground state.", "r²SCAN+U+rVV10 can choose the wrong magnetic order, or give one to a crystal that really has none."], "caution": "Some of these results are doubtful; see the notes after them.", "values": {"anisotropy_constant_MJ_per_m3": 0.6, "anisotropy_energy_meV_per_magnetic_atom": 0.12, "easy_axis": "c", "direction_is_clear_of_the_known_error": null, "anisotropy_field_T": 2.5, "magnetic_hardness_parameter": 1.44, "bound_on_the_energy_product_kJ_per_m3": 72, "spin_magnetisation_T": 0.6, "orbital_moments_μB": {"spins along c": {"Mn": -0.019, "Rh": -0.013, "O": -0.001}, "spins along [1 −1 0]": {"Mn": -0.017, "Rh": 0.135, "O": 0.002}}}, "structure": {"cell": {"a": 5.052, "c": 4.369}, "sites": [["Mn", "2c", "1/3", "2/3", 0], ["Rh", "1a", 0, 0, 0], ["O", "6k", 0.3449, 0, 0.2191]], "relaxed_in": "r²SCAN+U+rVV10 (U = 1.7 eV on Mn)", "starting_structure": "a calculated one from the Alexandria database"}, "ground_state": {"method": "r²SCAN+U+rVV10", "program": "dft", "energy_above_hull_meV_per_atom": 161, "magnetic_order": "ferrimagnetic"}, "notes_on_the_results": {"notes": ["In the calculated order, spins are opposed in all of the Mn–Rh pairs at 2.92 Å. The real crystal's pattern can be another.", "These values may be far off, even in sign, since it is an insulator whose Rh has 3 of one spin's d orbitals, and 2 of the other's, over 80% full.", "Spin–orbit coupling is added to the collinear state by second variation. In r²SCAN the spin moments within atomic spheres are Mn 2.57, Rh −0.47, O −0.04 μB. This calculation leaves out the U, so its moments and gap differ from the ground state's. The magnetic atoms are taken to be those of Mn and Rh. Without spin–orbit coupling, and on a rough k-mesh, the gap is about 0.2 eV.", "The easy axis comes out as c. Spins at right angles to it, along [1 −1 0], cost 0.121 meV per magnetic atom more, so K = 0.60 MJ/m³, to within about 0.01 from the k-points and their smearing. In our tests on insulators semilocal functionals have missed by as much as this K, so which direction is easiest is in some doubt.", "In meV per magnetic atom, the energy along [1 −1 0] less that along c is made of +0.131 from spin–orbit coupling in second variation and −0.010 from the dipolar fields of every atom's moment, an anion's too (without a sample's shape). Half the change in each element's spin–orbit energy is Mn +0.098, Rh +0.003, O +0.015. That splits what two elements cause together equally between them, and would add up to the first part if second order were exact.", "The DFT code's own check of how the spins respond is poor here, so second variation may be far off a self-consistent result.", "The remaining notes are on the crystal's structure and ground state.", "The crystal has moments on Rh, which has no U, and in our tests on such compounds so narrow a gap in r²SCAN+U+rVV10 was typically a seventh of HSE06's.", "The ground state leaves out spin–orbit coupling, which is strong on Rh, and can change or remove the moments, and with them the order and any gap."]}, "run_times": {"this_property": ["r²SCAN single point with force-theorem magnetic anisotropy (9 atoms, 150 k-points, spin-polarised): 27 s on 4 vCPUs (AMD EPYC).", "r²SCAN single point with force-theorem magnetic anisotropy (9 atoms, 150 k-points, 1,200-point k-mesh for the non-self-consistent bands, spin-polarised): 23 s on 16 vCPUs (AMD EPYC).", "pymatgen, Ewald sums of magnetic dipoles: 2 s on 4 vCPUs (AMD EPYC).", "Together these used 8.1 vCPU-minutes."]}}